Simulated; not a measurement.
{"formula": "ZrSiO4", "space_group": "I4_1/a", "property": "Seebeck coefficient against doping and temperature", "of": {"carriers": "holes"}, "method": {"name": "Boltzmann equation at a constant relaxation time, on HSE06's bands with spin–orbit coupling, as our own script fitted them to its levels and r²SCAN's", "program": "The DFT code and BoltzTraP2 26.3.1"}, "notes": ["BoltzTraP2 interpolated the bands from 202 k-points that symmetry leaves distinct, and misses further points near the edges by about 1 meV.", "Each mass is that of one parabolic band with as many holes and the same conductivity or Seebeck coefficient.", "The values without an axis are for grains of all orientations side by side.", "While one sign of carrier conducts, the coefficient depends on how the relaxation time changes with energy, and not on its length. The second set of values has scattering in proportion to the density of states, which in doped crystals missed measurements by more, nearly always falling short, and sometimes had the wrong sign.", "Doping only moves the Fermi level in the static crystal's bands, which is crude at 10²¹ per cm³. Phonon drag and polarons are left out, and whether the crystal can be so doped or so heated isn't calculated.", "The remaining notes are on the crystal's structure and ground state.", "The measured crystal that matches it was made under high pressure, and may be only metastable at normal pressure.", "A real form can lie above another if it is made at high pressure or temperature. DFT can also misrank two forms, as r²SCAN puts rutile above anatase, and hcp Co above bcc.", "The gap in r²SCAN is typically 20 to 30% too narrow, by our tests."], "caution": "Some of these results are doubtful; see the notes after them.", "values": {"net_doping_per_cm3": [1e+18, 1e+19, 1e+20, 1e+21], "seebeck_coefficient_microvolt_per_K": {"300 K": [705, 506, 311, 135], "600 K": [798, 600, 403, 212], "900 K": [847, 649, 450, 256]}, "seebeck_coefficient_with_scattering_by_density_of_states_microvolt_per_K": {"300 K": [638, 440, 248, 80], "600 K": [734, 535, 338, 151], "900 K": [790, 592, 394, 202]}, "seebeck_coefficient_by_axis_microvolt_per_K": {"a": {"300 K": [704, 506, 310, 135], "600 K": [797, 599, 402, 211], "900 K": [842, 644, 446, 250]}, "c": {"300 K": [706, 508, 312, 132], "600 K": [808, 610, 412, 225], "900 K": [884, 686, 489, 298]}}, "conductivity_over_relaxation_time_1e18_per_ohm_m_s": {"300 K": [0.013, 0.13, 1.3, 12], "600 K": [0.01, 0.1, 1.0, 9.6], "900 K": [0.0083, 0.083, 0.83, 7.9]}, "conductivity_over_relaxation_time_by_axis_1e18_per_ohm_m_s": {"a": {"300 K": [0.017, 0.17, 1.7, 16], "600 K": [0.014, 0.14, 1.4, 13], "900 K": [0.011, 0.11, 1.1, 10]}, "c": {"300 K": [0.0039, 0.039, 0.38, 3.6], "600 K": [0.0031, 0.031, 0.31, 2.9], "900 K": [0.0028, 0.028, 0.28, 2.7]}}, "fermi_level_below_the_valence_band_top_eV": {"300 K": [-0.14, -0.08, -0.02, 0.06], "600 K": [-0.35, -0.23, -0.11, 0.02], "900 K": [-0.59, -0.41, -0.23, -0.04]}, "conductivity_mass_in_electron_masses": {"300 K": [2.2, 2.2, 2.2, 2.4], "600 K": [2.7, 2.7, 2.8, 2.9], "900 K": [3.4, 3.4, 3.4, 3.6]}, "seebeck_mass_in_electron_masses": {"300 K": [5.1, 5.1, 5.1, 5.2], "600 K": [5.3, 5.3, 5.3, 5.3], "900 K": [5.1, 5.1, 5.1, 5.1]}, "highest_power_factor_over_relaxation_time_1e10_W_per_m_K2_s": {"300 K": 21, "600 K": 43, "900 K": 52}, "doping_at_that_power_factor_per_cm3": {"300 K": 9e+20, "600 K": 1e+21, "900 K": 1e+21}, "seebeck_coefficient_at_that_power_factor_microvolt_per_K": {"300 K": 142, "600 K": 212, "900 K": 256}, "gap_of_these_bands_eV": 5.97}, "structure": {"origin_choice": 2, "cell": {"a": 4.739, "c": 10.534}, "sites": [["Zr", "4a", 0, 0.25, 0.125], ["Si", "4b", 0, 0.25, 0.625], ["O", "16f", 0.1569, 0.0087, 0.2977]], "relaxed_in": "r²SCAN", "starting_structure": "a measured one from the Crystallography Open Database"}, "ground_state": {"method": "r²SCAN", "program": "dft", "energy_above_hull_meV_per_atom": 69, "magnetic_order": "none"}, "notes_on_the_results": {"notes": ["The bands are r²SCAN's, corrected by a fit to HSE06's own levels at 56 k-points. Near the edges the fit misses a point that is left out of it by about 2 meV, on average.", "The bands have a gap of 5.97 eV, against a gap of 4.75 eV in r²SCAN with spin–orbit coupling.", "Within 0.3 eV of their top, the valence bands have maxima at Γ (one valley, shared by 2 bands) and at a point near k = (0.57, 0.15, 0.08) (4 valleys, 0.27 eV lower). Here k is in the reciprocal axes of the conventional cell. Valleys with a barrier of under 15 meV between them count as one.", "The highest power factor is sought among the dopings of 10¹⁷ to 10²¹ per cm³ that give the coefficient the carriers' own sign, and leave the Fermi level within 0.5 eV of the gap. At 600 and 900 K it is still rising at one of those limits.", "The remaining notes are on the crystal's structure and ground state.", "The crystal lies 69 meV per atom above another structure of this formula, a measured one (COD 9005518) in space group I4_1/amd."], "on_the_method": {"known_error": "In our only tests with gaps over 1 eV in r²SCAN, on three oxides and TiCoSb, whose gaps reach 2.2 eV, it fell short of all 14 measured coefficients, typically by a third."}}, "run_times": {"this_property": ["r²SCAN+SOC single point with band energies, 3 runs (12 atoms, 75 k-points): from 9 s (bands at 38 k-points) to 15 s (bands at 149 k-points) on 16 vCPUs (AMD EPYC), summing to 34 s.", "r²SCAN+SOC single point with band energies (12 atoms, 75 k-points, bands at 8 k-points): 11 s on 4 vCPUs (AMD EPYC).", "Gaussian-process model of a hybrid's correction to the bands, 3 runs: 1 to 2 s each on 4 vCPUs (Intel Xeon), summing to 4 s.", "HSE06+SOC single point with band energies, 2 runs (12 atoms, 32 k-points, light settings): 54 s (bands at 20 k-points) and 66 s (bands at 28 k-points) on 16 vCPUs (AMD EPYC).", "BoltzTraP2, band interpolation and Boltzmann transport (12 atoms, 10 bands, 202 irreducible k-points): 7 s on 4 vCPUs (Intel Xeon).", "BoltzTraP2, band interpolation and search for valleys (12 atoms, 10 bands, 202 irreducible k-points): 3 s on 4 vCPUs (Intel Xeon).", "Together these used 43 vCPU-minutes."]}}